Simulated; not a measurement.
{"material": "amorphous SiO₂/largely crystalline HfO₂ with an oxide layer of 75% V and 25% Tc", "family": "dipole layers between amorphous silica and largely crystalline hafnia", "design": {"dopant": "Tc", "codopant": "V", "share": 75}, "added_cations_1e14_per_cm2": {"Tc": 1.81, "V": 5.44}, "method": "Learned potentials made this structure. NEP89 quenched the two films, and PET-MAD relaxed them, and then, with every mass set to 25 u, melted the middle of the stack at 5000 K, held it at 3200 K for 4.5 ps, cooled it to 1400 K in 9 ps and then to 100 K, and relaxed it. r²SCAN at 500 eV (PAW, Γ point, dipole correction) then relaxed it for up to 12 steps, towards 0.12 eV/Å. Atoms tagged 0 stayed where the potentials put them, and those tagged 2 moved as one body. The undoped stacks' and crystalline oxides' values were calculated beforehand in the DFT code, with the same PAW files. A threshold shift is the vacuum step of a blank, which is the same stack with a layer of HfO₂, less this stack's. In trials with Tc alone, no chain of bonds joined the silica to the hafnia in 8 of 11 cells. The shift of such a cell is that of two separate faces with the oxide between them, and not of a bonded gate stack.", "check_against_measurements": "This method missed its check: for six elements, differences between mean shifts were 0.32 V off, where 0.25 was allowed and predicting no change gives 0.44. That supports a large change's direction, and not its size. The other quantities are unchecked. No measured shift was compared for Tc. No measured shift was compared for V.", "limits": "There is no silicon channel, gate metal or fixed charge, and the layer was put at the interface by hand. The potentials have no explicit long-range electrostatics. PET-MAD's energies favour large dipoles more than r²SCAN's do, so it probably exaggerates differences between layers. The slab's free faces can set its gap. The melt's height is fixed by an assumed volume for each oxide, which the added thickness mostly repeats.", "note": "This is one small glass. Its step scatters from glass to glass by 0.6 to 1.2 V, depending on the layer, so only the mean of many is a prediction. A state's shares are as the DFT code divides it among the atoms, and another division would give other shares.", "zero_of_the_shifts": "The blank only adds HfO₂ to HfO₂, which should shift nothing, yet its vacuum step lies 0.26 ± 0.05 V from that of the stack with no layer, for an unknown cause. So the zero of these shifts is unsure by about that much, and those from the blank were mostly more negative than the measured ones. This layer's mean shift is negative from the blank and positive from the stack with no layer, so the calculation doesn't show which way it moves a threshold.", "left_out_of_the_mean_because": "the gap was under 0.2 eV", "r2SCAN": {"vacuum_step_hafnia_less_silica_eV": 0.605, "slab_gap_eV": 0.048, "highest_filled_state_shares": {"O": 0.94, "Si": 0.0, "Hf": 0.05, "V": 0.01, "Tc": 0.0}, "lowest_empty_state_shares": {"O": 0.26, "Si": 0.03, "Hf": 0.0, "V": 0.71, "Tc": 0.0}, "threshold_shift_V": -2.197, "largest_force_left_eV_per_angstrom": 0.624, "dopants": {"Tc": {"effective_coordination_number": 4.57, "oxygen_bond_angstrom": 1.793, "share_of_its_oxygens_on_Si": 0.27, "share_of_its_oxygens_on_Hf": 0.55}, "V": {"effective_coordination_number": 3.99, "oxygen_bond_angstrom": 1.723, "share_of_its_oxygens_on_Si": 0.33, "share_of_its_oxygens_on_Hf": 0.38}}, "Si_O_Si_bridges": 41, "oxygens_on_one_Si": 14, "O_O_bonds": 0}, "structure_from_the_learned_potentials": {"cell_angstrom": [10.5, 10.5, 30.0], "elements": "O O O Si O Si O Si O O O Si Si O Si O Si O O Si O O O Si Si O O O Si Si O Si O Si O Si O Si O Si O O Si O Si O O O O Si O O O O O O O O O O Si O Si O Si O O O O O Si O O O O O Hf O Hf Hf Hf Hf O O O O Hf O O Hf O O Hf O O Hf O O Hf O O O Hf O O O O Hf O Hf Hf O O O Hf O Hf O Hf O Hf O O Hf O O O O O O O O O O Hf Hf O Hf O Hf O O Hf O O O V O Tc O O O O O V O V O O O O O O O V O O O O V O V O Tc", "tags": "000101100101110000010110110111000110101010011011010010101100001101010001111121112211212122222212221121112121221222111212111222212112112122122112111111111111111111111111111111", "positions_angstrom": [[5.747, 2.725, 7.346], [1.735, 3.892, 5.378], [0.318, 4.396, 7.524], [6.353, 2.991, 8.813], [6.294, 5.914, 7.206], [7.694, 5.456, 13.108], [1.906, 4.07, 9.905], [0.259, 4.372, 5.897], [9.318, 0.576, 5.116], [0.163, 7.218, 12.714], [5.131, 6.697, 5.11], [5.171, 4.831, 11.099], [0.76, 4.862, 9.029], [8.335, 2.81, 10.992], [8.843, 1.992, 5.776], [10.344, 5.91, 5.493], [7.461, 5.685, 8.308], [9.013, 8.357, 5.756], [1.593, 8.544, 7.48], [6.78, 9.536, 15.421], [6.5, 4.325, 5.155], [5.569, 8.867, 9.438], [1.157, 9.603, 12.283], [5.953, 2.95, 5.757], [1.539, 7.91, 8.996], [9.865, 6.764, 15.506], [3.918, 0.04, 8.343], [7.47, 0.376, 11.452], [0.108, 8.503, 11.682], [4.137, 8.962, 8.646], [9.634, 3.344, 5.286], [9.035, 6.769, 5.958], [1.346, 0.962, 8.148], [9.525, 3.862, 11.248], [3.879, 8.002, 19.454], [6.416, 5.857, 5.577], [0.422, 8.312, 10.097], [2.049, 9.017, 5.997], [6.942, 1.568, 9.264], [10.226, 0.905, 8.179], [7.342, 6.642, 9.63], [4.352, 7.884, 7.449], [3.193, 3.701, 6.106], [1.398, 6.329, 8.812], [9.687, 7.406, 14.071], [0.735, 9.336, 5.14], [2.968, 8.404, 9.612], [7.199, 4.76, 14.476], [9.304, 1.963, 7.345], [7.654, 9.528, 12.325], [8.743, 6.346, 7.53], [9.842, 10.011, 7.452], [2.176, 9.372, 14.874], [4.4, 3.028, 5.192], [7.327, 9.744, 13.855], [3.531, 5.275, 6.587], [5.411, 3.727, 9.928], [1.828, 4.058, 13.269], [7.236, 1.981, 5.441], [2.794, 10.474, 6.105], [9.833, 9.723, 5.852], [7.792, 6.409, 5.002], [8.133, 1.346, 10.349], [9.074, 9.012, 11.763], [3.943, 6.858, 6.213], [9.553, 0.883, 9.671], [7.516, 4.09, 8.625], [9.915, 4.813, 9.966], [2.828, 7.73, 5.399], [3.059, 2.506, 7.228], [2.815, 0.906, 7.457], [8.195, 6.958, 13.458], [6.815, 2.247, 19.095], [3.611, 6.945, 16.778], [9.131, 2.581, 21.384], [9.455, 9.186, 17.68], [0.442, 5.593, 24.567], [0.336, 3.557, 15.82], [7.509, 1.434, 20.784], [2.065, 9.113, 19.625], [2.193, 8.258, 23.463], [7.441, 5.594, 24.567], [2.578, 9.735, 17.797], [4.6, 4.342, 16.687], [7.442, 6.846, 22.984], [4.13, 5.202, 18.985], [9.191, 8.257, 23.465], [9.963, 1.152, 16.517], [7.439, 4.122, 23.18], [5.688, 3.006, 23.469], [0.44, 9.372, 23.18], [9.19, 4.446, 24.995], [7.442, 0.341, 24.573], [7.439, 1.595, 22.992], [9.33, 8.122, 21.386], [0.441, 0.34, 24.574], [5.696, 9.694, 24.995], [2.191, 4.444, 24.997], [0.296, 1.893, 20.562], [9.109, 1.035, 19.362], [7.444, 9.375, 23.176], [5.777, 7.962, 21.315], [4.121, 8.868, 16.996], [0.621, 10.434, 20.278], [5.686, 1.638, 24.946], [8.023, 7.623, 19.142], [2.189, 6.886, 24.935], [7.439, 6.337, 20.659], [5.691, 6.889, 24.937], [3.94, 5.594, 24.565], [8.806, 7.448, 17.211], [3.938, 4.12, 23.177], [9.189, 9.692, 24.998], [9.193, 1.636, 24.946], [8.131, 1.524, 17.574], [7.316, 0.323, 16.251], [5.795, 3.932, 18.371], [2.188, 1.634, 24.948], [0.393, 6.537, 20.936], [5.688, 4.448, 24.991], [5.413, 9.428, 20.059], [5.554, 0.713, 21.081], [4.093, 2.382, 19.116], [2.189, 3.003, 23.472], [0.441, 6.845, 22.982], [3.941, 6.846, 22.982], [2.194, 9.692, 24.993], [0.506, 7.867, 19.379], [9.193, 6.887, 24.939], [5.894, 2.402, 14.04], [3.474, 0.094, 20.407], [0.441, 1.594, 22.99], [2.324, 2.432, 21.232], [5.64, 5.466, 21.083], [9.189, 3.006, 23.471], [3.896, 6.437, 20.857], [3.938, 1.595, 22.99], [5.694, 8.258, 23.463], [0.326, 2.977, 11.572], [3.943, 0.341, 24.573], [3.946, 9.374, 23.179], [2.114, 5.513, 20.878], [9.303, 9.265, 19.684], [0.441, 4.12, 23.18], [6.462, 5.258, 12.012], [0.581, 3.261, 19.145], [0.963, 9.948, 14.024], [5.264, 2.976, 21.286], [4.003, 1.838, 20.735], [3.834, 4.422, 11.826], [9.211, 5.484, 20.93], [9.01, 4.756, 12.475], [6.56, 8.351, 11.808], [2.771, 1.915, 11.825], [0.043, 4.166, 17.724], [0.825, 1.218, 14.173], [10.231, 2.128, 15.222], [7.392, 8.151, 16.031], [5.166, 9.45, 15.405], [4.839, 6.366, 10.468], [2.207, 8.057, 21.407], [6.712, 2.933, 16.671], [1.883, 4.736, 17.343], [9.976, 9.049, 14.337], [7.013, 3.057, 14.94], [7.468, 9.987, 20.34], [9.975, 5.691, 18.02], [8.617, 2.376, 14.52], [7.044, 5.242, 18.858], [6.082, 7.545, 10.398], [9.057, 3.341, 17.562], [3.437, 5.351, 17.387], [5.594, 9.502, 18.132], [2.162, 3.458, 11.75]]}, "structure_after_r2SCAN": {"cell_angstrom": [10.5, 10.5, 30.0], "elements": "O O O Si O Si O Si O O O Si Si O Si O Si O O Si O O O Si Si O O O Si Si O Si O Si O Si O Si O Si O O Si O Si O O O O Si O O O O O O O O O O Si O Si O Si O O O O O Si O O O O O Hf O Hf Hf Hf Hf O O O O Hf O O Hf O O Hf O O Hf O O Hf O O O Hf O O O O Hf O Hf Hf O O O Hf O Hf O Hf O Hf O O Hf O O O O O O O O O O Hf Hf O Hf O Hf O O Hf O O O V O Tc O O O O O V O V O O O O O O O V O O O O V O V O Tc", "tags": "000101100101110000010110110111000110101010011011010010101100001101010001111121112211212122222212221121112121221222111212111222212112112122122112111111111111111111111111111111", "positions_angstrom": [[5.747, 2.725, 7.346], [1.735, 3.892, 5.378], [0.318, 4.396, 7.524], [6.363, 2.976, 8.815], [6.294, 5.914, 7.206], [7.67, 5.342, 13.092], [1.927, 3.951, 9.853], [0.259, 4.372, 5.897], [9.318, 0.576, 5.116], [0.15, 6.962, 12.507], [5.131, 6.697, 5.11], [5.146, 4.779, 11.093], [0.817, 4.827, 9.023], [8.381, 2.784, 10.91], [8.843, 1.992, 5.776], [10.344, 5.91, 5.493], [7.461, 5.685, 8.308], [9.013, 8.357, 5.756], [1.593, 8.544, 7.48], [6.817, 9.258, 15.299], [6.5, 4.325, 5.155], [5.579, 8.858, 9.432], [1.263, 9.332, 12.248], [5.953, 2.95, 5.757], [1.573, 7.859, 8.97], [9.816, 6.254, 15.242], [3.918, 0.04, 8.343], [7.528, 0.316, 11.418], [0.143, 8.338, 11.612], [4.144, 8.962, 8.648], [9.634, 3.344, 5.286], [9.035, 6.769, 5.958], [1.346, 0.962, 8.148], [9.559, 3.829, 11.224], [3.847, 7.568, 19.176], [6.416, 5.857, 5.577], [0.409, 8.224, 10.013], [2.049, 9.017, 5.997], [6.948, 1.542, 9.24], [10.226, 0.905, 8.179], [7.33, 6.635, 9.628], [4.352, 7.884, 7.449], [3.193, 3.701, 6.106], [1.523, 6.267, 8.783], [9.728, 7.115, 13.911], [0.735, 9.336, 5.14], [2.979, 8.392, 9.605], [7.28, 4.662, 14.495], [9.304, 1.963, 7.345], [7.755, 9.474, 12.29], [8.743, 6.346, 7.53], [9.842, 10.011, 7.452], [2.39, 9.253, 14.78], [4.4, 3.028, 5.192], [7.521, 9.64, 13.824], [3.531, 5.275, 6.587], [5.393, 3.686, 9.913], [2.049, 3.552, 13.341], [7.236, 1.981, 5.441], [2.794, 10.474, 6.105], [9.833, 9.723, 5.852], [7.792, 6.409, 5.002], [8.143, 1.308, 10.323], [9.154, 8.955, 11.71], [3.943, 6.858, 6.213], [9.571, 0.854, 9.662], [7.516, 4.09, 8.625], [9.983, 4.813, 9.979], [2.828, 7.73, 5.399], [3.059, 2.506, 7.228], [2.815, 0.906, 7.457], [8.191, 6.867, 13.275], [6.891, 1.956, 18.859], [3.744, 6.644, 16.341], [9.123, 2.12, 21.088], [9.511, 8.607, 17.386], [0.429, 5.123, 24.262], [0.825, 3.058, 15.746], [7.453, 1.008, 20.529], [2.028, 8.644, 19.316], [2.18, 7.787, 23.158], [7.428, 5.123, 24.262], [2.476, 9.331, 17.514], [4.508, 3.963, 16.423], [7.43, 6.376, 22.679], [4.149, 4.944, 18.657], [9.178, 7.786, 23.161], [10.072, 0.631, 16.395], [7.427, 3.652, 22.875], [5.676, 2.536, 23.164], [0.428, 8.902, 22.875], [9.177, 3.975, 24.69], [7.43, -0.129, 24.268], [7.426, 1.125, 22.687], [9.289, 7.669, 21.066], [0.429, -0.13, 24.269], [5.683, 9.224, 24.69], [2.179, 3.973, 24.692], [0.296, 1.415, 20.318], [9.119, 0.606, 19.103], [7.431, 8.904, 22.871], [5.772, 7.481, 20.987], [4.013, 8.618, 16.549], [0.605, 9.973, 20.003], [5.674, 1.168, 24.641], [7.93, 7.235, 18.851], [2.177, 6.416, 24.63], [7.42, 5.932, 20.368], [5.678, 6.418, 24.632], [3.927, 5.123, 24.26], [8.714, 6.942, 16.956], [3.925, 3.65, 22.872], [9.176, 9.222, 24.693], [9.18, 1.166, 24.641], [8.185, 1.265, 17.372], [7.353, -0.042, 16.244], [5.746, 3.576, 18.158], [2.176, 1.163, 24.643], [0.374, 6.07, 20.641], [5.676, 3.978, 24.686], [5.392, 8.956, 19.703], [5.528, 0.166, 20.851], [4.13, 1.994, 18.918], [2.176, 2.533, 23.167], [0.428, 6.375, 22.677], [3.929, 6.376, 22.677], [2.181, 9.221, 24.688], [0.487, 7.381, 19.094], [9.181, 6.416, 24.634], [6.129, 2.359, 13.696], [3.465, -0.34, 20.043], [0.428, 1.123, 22.685], [2.324, 1.957, 20.938], [5.644, 4.963, 20.675], [9.176, 2.535, 23.166], [3.859, 6.012, 20.567], [3.926, 1.124, 22.685], [5.681, 7.787, 23.158], [0.371, 2.947, 11.566], [3.931, -0.13, 24.268], [3.933, 8.903, 22.874], [2.105, 5.057, 20.558], [9.266, 8.823, 19.359], [0.428, 3.65, 22.875], [6.422, 5.128, 12.025], [0.512, 2.836, 18.838], [1.062, 9.716, 13.98], [5.391, 2.448, 21.017], [4.027, 1.346, 20.509], [3.763, 4.377, 11.762], [9.174, 5.042, 20.609], [8.996, 4.638, 12.472], [6.606, 8.333, 11.779], [2.865, 1.743, 11.512], [0.225, 3.808, 17.444], [0.75, 0.924, 14.072], [10.258, 1.845, 15.287], [7.356, 7.808, 15.794], [5.227, 9.239, 15.074], [4.843, 6.321, 10.478], [2.202, 7.594, 21.105], [6.687, 2.614, 16.454], [1.851, 4.662, 17.184], [10.172, 8.681, 14.3], [7.153, 2.9, 14.788], [7.42, 9.583, 19.955], [9.85, 5.177, 17.802], [8.714, 2.144, 14.362], [7.067, 4.885, 18.428], [6.067, 7.529, 10.406], [9.267, 2.888, 16.785], [3.473, 5.11, 17.075], [5.428, 9.185, 17.78], [2.217, 3.262, 11.703]]}, "run_times": ["melt and quench of 2 cells with the learned potential PET-MAD, 64 runs (174 atoms): 2,580 to 5,944 s each on 4 vCPUs (AMD EPYC, Intel Xeon).", "r²SCAN relaxation, 127 runs (174 atoms): 127 to 1,290 s each on 16 vCPUs (AMD EPYC, Intel Xeon).", "HSE06 single point, 4 runs (174 atoms): 1,443 to 2,003 s each on 16 vCPUs (Intel Xeon)."]}